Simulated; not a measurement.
{"formula": "LaMgPt2", "space_group": "R-3m", "property": "orbital make-up of the electronic states", "method": {"name": "r²SCAN, with Löwdin's projections of the states", "program": "our DFT code", "known_error": "In our tests on 61 crystals, our DFT code and VASP agreed within 0.05 eV on a centre and 1 point on a share nine times in ten, but another choice of orbitals often changes a share by 10 to 60% of itself, and typically moves a centre by 0.1 eV, or by 0.3 for an early metal's d and 0.7 for a metal's p."}, "notes": ["Our DFT code projects the states on free atoms' orbitals, made orthogonal by Löwdin's method, and our own script averages over energy, so counts and shares are approximate.", "A shell's centre is the mean energy of the middle 80% of its filled states, over all its element's atoms, and its marks are the means around their 10% and 90% points. Its count includes its share of the bonds, so a formally empty shell has one too.", "Energies are from the Fermi level, and states are counted down to −12 eV, or −17 for La 5d. A shell may have gaps between its marks, so its centre is a mean and needn't be a level. Weight in a distant band can pull a mark far out, and the centre too.", "Densities of states are of both spins, and are converged to about 5%, except beside narrow peaks and in dips. Those at the Fermi level are averaged over about 0.1 eV, so beside a steep edge they take in its tail.", "The d shell of La is wide enough to take in part of the neighbours' states, so its weight in the filled states and at the Fermi level can be too high.", "The f shell of La is empty in the free atom, so its count is mixed in from other states, and its weight in the filled states and at the Fermi level depends much on the projection.", "These states are calculated without spin–orbit coupling, which would split Pt 5d."], "caution": "Some of these results are doubtful; see the notes after them.", "values": {"filled_shells": {"La 5d": {"electrons_per_atom": 2.1, "centre_eV": -2.73, "lower_mark_eV": -5.1, "upper_mark_eV": -0.5}, "La 4f": {"electrons_per_atom": 0.2, "centre_eV": -2.2, "lower_mark_eV": -4.2, "upper_mark_eV": -0.5}, "Pt 5d": {"electrons_per_atom": 9.2, "centre_eV": -3.03, "lower_mark_eV": -4.4, "upper_mark_eV": -1.8}}, "states_at_the_fermi_level_per_eV_per_atom": 0.31, "mean_states_per_eV_per_atom_in_ranges_from_the_fermi_level": {"−1.5 to 0 eV": 0.39, "−0.3 to 0 eV": 0.3, "0 to 0.3 eV": 0.38, "0 to 1.5 eV": 0.57}, "shares_at_the_fermi_level_percent": {"La 5d": 40, "Pt 5d": 16, "La 4f": 4, "the rest": 40}, "states_at_the_fermi_level_per_eV_per_atom_of_its_element": {"La 5d": 0.49, "La 4f": 0.05, "Pt 5d": 0.097}}, "structure": {"cell": {"a": 4.479, "c": 14.898}, "sites": [["La", "3a", 0, 0, 0], ["Mg", "3b", 0, 0, 0.5], ["Pt", "6c", 0, 0, 0.2134]], "relaxed_in": "r²SCAN", "starting_structure": "a calculated one from the Alexandria database"}, "ground_state": {"method": "r²SCAN", "program": "our DFT code", "energy_above_hull_meV_per_atom": 39, "magnetic_order": "none"}, "notes_on_the_results": {"notes": ["Within 1.5 eV of the Fermi level the density of states, per eV and atom and averaged over about 0.1 eV, is highest (0.93) at +1.45 eV. Within 1.5 eV of the Fermi level it is lowest (0.23) at −0.80 eV.", "The rest of the states lies in shells that aren't named, such as most elements' outer s, or in no orbital, as between the atoms. At the Fermi level it is so large that the named shells are a poor description. Most metals' empty p shells aren't projected on, so their neighbours' counts and shares take in part of that weight."]}, "run_times": {"this_property": ["Our DFT code, r²SCAN single point with density of states (4 atoms, 10×10×10 k-mesh, 18×18×18 k-mesh for the density of states): 11 s on 16 vCPUs (AMD EPYC)."]}}